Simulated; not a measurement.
{"formula": "Sr3Cr2O8", "space_group": "C2", "property": "the electronic and static permittivities, Born charges and optical vibrations at Γ", "method": {"name": "the dielectric response, starting from the crystal as relaxed in r²SCAN+U (U = 1 eV on Cr)", "program": "our DFT code", "run_in": "r²SCAN+U, with HSE06's ε∞", "as_run": ["Our DFT code calculated the vibrations at Γ and the Born charges in r²SCAN+U, from the forces and the Berry phases with atoms moved, for the relaxed crystal, in its magnetic order. Perturbation theory here doesn't take that functional with spin, so the electronic permittivity is HSE06's, on the same structure. In our tests HSE06's electronic permittivity was 5% below the measured one in MnO, and 7 to 25% below PBEsol+U's in four oxides."], "by_quantity": ["birefringence: HSE06, on the structure from r²SCAN+U, of the electrons alone, at long wavelengths; in size", "electronic permittivity: HSE06, on the structure from r²SCAN+U", "refractive index: HSE06, on the structure from r²SCAN+U, of the electrons alone, at long wavelengths"], "in_general": "Perturbation theory gives the electronic permittivity and, except in most magnets, the Born charges. Where it can't take the ground state's functional, another stands in. Harmonic vibrations give the ions' part. Against measurements, r²SCAN's electronic permittivity was typically 5% off (HSE06's 2%), at worst 31% high or 66% low, and the top frequency 3%. Across 120 crystals, r²SCAN's static permittivity was typically 4% off below 20, and 21% above. Our DFT code gives the electrons' response and force constants. A repeat uses VASP. Our own scripts take slopes where runs give only forces or Berry phases, impose symmetry and sum rules, find the modes, and apply Gonze and Lee's formulas."}, "notes": ["Our DFT code calculated the vibrations at Γ and the Born charges in r²SCAN+U, from the forces and the Berry phases with atoms moved, for the relaxed crystal, in its magnetic order. Perturbation theory here doesn't take that functional with spin, so the electronic permittivity is HSE06's, on the same structure. In our tests HSE06's electronic permittivity was 5% below the measured one in MnO, and 7 to 25% below PBEsol+U's in four oxides."], "caution": "Some of these results are doubtful; see the notes after them.", "values": {"electronic_permittivity": "3.68 (in HSE06, on the structure from r²SCAN+U)", "static_permittivity": null, "refractive_index": "1.918 (in HSE06, on the structure from r²SCAN+U)", "birefringence": "0.014 (in HSE06, on the structure from r²SCAN+U)", "lowest_optical_vibration_at_Γ_in_cm⁻¹": "-22 (in r²SCAN+U)", "highest_vibration_at_Γ_without_the_longitudinal_shift_in_cm⁻¹": "873 (in r²SCAN+U)", "highest_vibration_at_Γ_with_the_longitudinal_shift_in_cm⁻¹": 964}, "structure": {"cell": {"a": 9.632, "b": 5.56, "c": 7.44, "beta": 115.4}, "sites": [["Sr", "2a", 0, 0, 0], ["Sr", "4c", 0.203, 0.9638, 0.6097], ["Cr", "4c", 0.0943, 0.4646, 0.783], ["O", "4c", 0.0129, 0.718, 0.2978], ["O", "4c", 0.0219, 0.2218, 0.3136], ["O", "4c", 0.175, 0.4201, 0.0302], ["O", "4c", 0.2312, 0.4673, 0.6955]], "relaxed_in": "r²SCAN+U (U = 1 eV on Cr)", "starting_structure": "a measured one from the Crystallography Open Database"}, "notes_on_the_results": {"notes": ["Electronic permittivity ε∞, with the ions held: 3.66 along b, and from 3.66 to 3.72 in the plane of a and c, with a mean of 3.68. Well below the gap and above the vibrations, the mean gives a refractive index of 1.918, and the birefringence is 0.014.", "Born charges in e, as means over directions, with their range over an element's sites: Sr +2.64 to +2.86, Cr +3.57, O −2.02 to −1.86.", "The static permittivity is too unsure to count as a result. A polar vibration, at 22i cm⁻¹, is too near zero to tell whether the crystal would distort, since for such a vibration a real frequency under 32 cm⁻¹ can't be told from an imaginary one. From the electrons and the real vibrations alone, the static permittivity would be 20.9 along b, and from 10.3 to 44.2 in the plane of a and c, with a mean of 25.1.", "Optical vibrations at Γ, without the longitudinal shift, run from 22i to 873 cm⁻¹, and number 36. The lowest one's kinetic energy is 99% O, and the highest one's 71% O and 29% Cr. With the field that a long polar wave brings, the highest frequency in any direction is 964 cm⁻¹.", "By site, the lowest vibration's kinetic energy is 36% O2, 32% O4 and 32% O1.", "For comparison, the crystal was relaxed again and calculated wholly in PBEsol, with a U of 2.8 eV on Cr. Its volume there is 1.9% smaller. That gives a mean electronic permittivity of 5.52 and no firm static one, with the lowest vibration at 32i cm⁻¹."], "on_the_method": {"caveats": ["The static permittivity is too unsure to count as a result. A polar vibration, at 22i cm⁻¹, is too near zero to tell whether the crystal would distort, since for such a vibration a real frequency under 32 cm⁻¹ can't be told from an imaginary one."]}}, "run_times": {"this_calculation": ["Our DFT code, r²SCAN+U finite-difference Γ-point phonons with their ground state, 2 runs (13 atoms, spin-polarised): 54 min (240 k-points) and 2.2 h (864 k-points) on 16 vCPUs (Intel Xeon).", "Our DFT code, r²SCAN+U single point with Berry-phase polarisation, 40 runs (13 atoms, 245 k-points, spin-polarised): 51 s to 3.0 min each on 16 vCPUs, summing to 58 min.", "Our DFT code, HSE06 single point (13 atoms, 48 k-points, spin-polarised): 2.8 min on 16 vCPUs (Intel Xeon).", "Our DFT code, HSE06 DFPT permittivity and Born charges with their ground state (13 atoms, 48 k-points, 4×4×4 k-mesh for the field's response in a reduced basis, 384-point k-mesh for the sum of the electric susceptibility, 18-point k-mesh for the exact exchange in that response, spin-polarised): 48 min on 32 vCPUs (AMD EPYC).", "Our DFT code, PBEsol+U single point, 4 runs (13 atoms, spin-polarised): from 6 s (30 k-points, light settings) to 14 s (48 k-points) on 4 vCPUs (AMD EPYC), summing to 38 s.", "Our DFT code, PBEsol+U single point, 2 runs (13 atoms, 240 k-points, spin-polarised): 29 to 46 s each on 16 vCPUs (Intel Xeon).", "Our DFT code, PBEsol+U search for the lowest filling of the orbitals, 2 runs (13 atoms, 16 k-points, spin-polarised, light settings): 4 to 78 s each on 4 vCPUs (AMD EPYC).", "Our DFT code, PBEsol+U relaxation (13 atoms, 108 k-points, spin-polarised, 8 steps): 1.7 min on 16 vCPUs (Intel Xeon).", "Our DFT code, PBEsol+U single point with band energies, 3 runs (13 atoms, 240 k-points, spin-polarised): from 25 s (bands at 52 k-points) to 67 s (bands at 189 k-points) on 16 vCPUs, summing to 2.1 min.", "Our DFT code, PBEsol+U DFPT Γ-point phonons, permittivity and Born charges with their ground state (13 atoms, 240 k-points, 288-point k-mesh for the field's response in a reduced basis, 672-point k-mesh for the sum of the electric susceptibility, spin-polarised): 50 min on 16 vCPUs (Intel Xeon).", "Together these used 106 vCPU-hours."]}}